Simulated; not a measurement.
{"formula": "BeHBr", "space_group": "Cmc2_1", "property": "band gap", "method": {"name": "HSE06, without phonons or spin–orbit coupling, but for the values that name the coupling", "program": "dft"}, "notes": ["HSE06's band edges were sought on its k-mesh, at points where the ground state's bands lie at or near their edges, and where its own levels pointed to a narrower gap. So a place that symmetry doesn't fix is usually taken from those bands, and is only rough.", "Coordinates of k are in the reciprocal axes of the conventional cell."], "structure": {"cell": {"a": 3.497, "b": 13.547, "c": 4.137}, "sites": [["Be", "4a", 0, 0.0547, 0], ["H", "4a", 0, 0.038, 0.3403], ["Br", "4a", 0, 0.3546, 0.3888]], "relaxed_in": "r²SCAN+rVV10", "starting_structure": "a guess, made by putting other elements into another crystal's structure, and relaxing or resizing it with learned potentials"}, "values": {"band_gap_eV": 6.03, "gap_type": "indirect", "valence_top_at": "near k = (0, 0.33, 0.3)", "conduction_bottom_at": "near k = (0, 0.99, 0.08)", "least_direct_gap_eV": 6.21, "least_direct_gap_at": "near k = (0, 0.95, 0.13)", "band_gap_with_spin_orbit_eV": 6.0}, "ground_state": {"method": "r²SCAN+rVV10", "program": "dft", "energy_above_hull_meV_per_atom": 0, "band_gap_eV": 5.42, "magnetic_order": "none"}, "notes_on_the_results": {"notes": ["The gap with spin–orbit coupling is HSE06's, less the 0.03 eV that the coupling takes from the gap in r²SCAN on this structure."], "on_the_method": {"known_error": "In our tests on 19 halides to which it gave over 6 eV, HSE06 was 2 eV narrower than the measured gap on average."}}, "run_times": {"this_property": ["HSE06 single point with band energies (6 atoms, 72 k-points, bands at 6 k-points): 12 s on 16 vCPUs (Intel Xeon).", "r²SCAN single point, 2 runs (6 atoms): 6 s (100 k-points) and 10 s (450 k-points) on 4 vCPUs (Intel Xeon).", "r²SCAN single point with band energies, 3 runs (6 atoms, 100 k-points): from 7 s (bands at 37 k-points) to 12 s (bands at 116 k-points) on 4 vCPUs (Intel Xeon), summing to 26 s.", "r²SCAN+SOC single point with band energies (6 atoms, 100 k-points, with a search for the band edges over many further k-points): 13 s on 16 vCPUs (Intel Xeon).", "Together these used 9.5 vCPU-minutes.", "Of these, the runs added for a study of the band edges with spin–orbit coupling (methods run: r²SCAN, r²SCAN+SOC) used 6.3 vCPU-minutes.", "A calculation may also rest on runs that weren't added for it."]}}